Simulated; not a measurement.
{"formula": "Sr3Fe2O8", "space_group": "R-3m", "property": "magnetic ground state among collinear orders", "method": {"name": "r²SCAN+U (U = 2.5 eV on Fe)", "program": "dft", "known_error": "On oxides and halides with a U in our tests, it told rightly whether a magnet has a net moment or is an antiferromagnet in 158 of 184, missed measured ordered moments by 0.3 μB on average, and gave an order to 10 of 11 that really have none. Its competing phases and elements may have used any of our builds. Put on one zero, their energies agreed within 0.13 meV per atom in nine of ten, but about one magnetic run in fifty ended in another state."}, "notes": ["The moments are spins alone, and a site's is that within a sphere whose radius is about 0.4 of its atom's shortest bond.", "A label such as O1 counts that element's sites, in the structure's order.", "In our tests on oxides, the gap in r²SCAN with a U missed measured ones by 0.5 eV on average, and was about as often too wide as too narrow."], "caution": "Some of these results are doubtful; see the notes after them.", "structure": {"cell": {"a": 5.415, "c": 20.92}, "sites": [["Sr", "3a", 0, 0, 0], ["Sr", "6c", 0, 0, 0.2052], ["Fe", "6c", 0, 0, 0.4034], ["O", "6c", 0, 0, 0.3203], ["O", "18h", 0.1668, 0.8332, 0.1025]], "relaxed_in": "r²SCAN+U (U = 2.5 eV on Fe)", "starting_structure": "a calculated one from the Alexandria database"}, "values": {"magnetic_order": "antiferromagnetic", "kind_of_order_is_decided_in_this_method": true, "net_moment_μB_per_formula_unit": 0.0, "site_moments_μB": {"Fe": [2.37, -2.37], "O1": [0.15, -0.15]}, "list_of_orders": [{"order": "the ground state's order (spins opposed in all of the Fe–Fe pairs at 4.04 Å and all at 4.29 Å)", "energy_meV_per_magnetic_atom": -4.3}, {"order": "spins opposed in all of the Fe–Fe pairs at 4.04 Å and 2/3 at 4.29 Å", "energy_meV_per_magnetic_atom": -3.1}, {"order": "spins opposed in all of the Fe–Fe pairs at 4.04 Å and 1/3 at 4.29 Å", "energy_meV_per_magnetic_atom": -0.3}, {"order": "parallel spins", "energy_meV_per_magnetic_atom": 0}]}, "ground_state": {"method": "r²SCAN+U", "program": "dft", "energy_above_hull_meV_per_atom": 156}, "notes_on_the_results": {"notes": ["By their coarse meshes of k-points, the list's energies can be several meV off.", "Spins are opposed in all of the Fe–Fe pairs at 4.04 Å and in all at 4.29 Å. The spins form alternating (001) layers, 2.9 to 4.0 Å apart.", "This is the lowest state found from 14 collinear starts. The list's distances and energies, per Fe, are from rougher runs with fewer k-points, on the structure relaxed from parallel spins. With the full k-points, and relaxed only where that promised a gain, this state lies 4.4 meV per Fe below parallel spins. Relaxing this order promised next to no gain, so its structure is the one to which the parallel start relaxed. The list leaves out further states, from +2.3 up.", "The electrons with a U may settle in several states, and this is the lowest that a search found in this cell."]}}